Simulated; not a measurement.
{"formula": "MgZnSeS", "space_group": "P3m1", "property": "point defect", "of": {"defect": "Al on Mg's site"}, "method": {"name": "r²SCAN supercell at one k-point, searched from several starting structures in PBEsol, corrected for its size, and set against HSE06's band edges", "program": "VASP 6.6.1, with our DFT code for the band edges and the permittivity, and pydefect 0.10.1 for the correction"}, "notes": ["Charges from +1 to −1 were calculated, in a supercell of 48 atoms whose images lie 10.4 Å apart. There, at one mean-value k-point, away from Γ, VASP relaxed eleven defect structures with PBEsol, and then, with r²SCAN, the best at each charge that the defect held. A relaxation stops, often at its first step in the second functional, once it is predicted to gain under 4 meV more in the first or 8 meV in the second, and that gain is counted. One that runs out of steps may have up to 50 meV left. The size correction (after Kumagai and Oba) uses a static permittivity of 7.8 to 8.2 by axis.", "The remaining notes are on the crystal's structure and ground state.", "The gap in r²SCAN is typically 20 to 30% too narrow, by our tests."], "caution": "Some of these results are doubtful; see the notes after them.", "structure": {"cell": {"a": 3.995, "c": 6.586}, "sites": [["Mg", "1a", 0, 0, 0], ["Zn", "1b", "1/3", "2/3", 0.4793], ["Se", "1b", "1/3", "2/3", 0.8512], ["S", "1a", 0, 0, 0.3727]], "relaxed_in": "r²SCAN", "starting_structure": "a calculated one from the Open Quantum Materials Database"}, "values": {"host_band_gap_eV": 2.86, "stable_charges": [1, 0], "transition_levels": [{"charges": "+1/0", "above_valence_band_eV": 2.81, "below_conduction_band_eV": 0.04, "kind": "shallow donor"}], "formation_energy_with_fermi_level_at_valence_band_top_eV": {"+1": -2.3, "0": 0.52}, "formation_energy_with_fermi_level_in_mid_gap_eV": -0.87, "growth_for_these_energies": {"favours_the_defect": "most", "chemical_potentials_from_elements_at_0_K_eV": {"Al": -0.07, "Mg": -1.25}, "in_equilibrium_with": ["the phases into which the crystal would decompose, in its place", "elemental Zn", "solid MgS from the Materials Project", "solid ZnSe from the Materials Project", "solid MgAl₂S₄ from the Materials Project", "solid ZnAl₂Se₄ from the Materials Project"]}}, "ground_state": {"method": "r²SCAN", "program": "our DFT code", "energy_above_hull_meV_per_atom": 86, "magnetic_order": "none"}, "notes_on_the_results": {"notes": ["Aligned by the mean electrostatic potential, HSE06's valence-band top lies 0.37 eV below r²SCAN's, and its conduction-band bottom 0.18 eV above r²SCAN's, whose gap is 2.31 eV with the supercell's settings. Unless it is said below, a deep level stays put while those edges move, so its depth changes by that edge's shift.", "The level (+1/0) is shallow: no deeper state of its electron was found by a search that began in PBEsol, and a hydrogen-like model with a calculated band mass of 0.21 free-electron masses binds it by roughly 0.044 eV.", "At a charge of +1, it has 1 S at 2.31 Å and 3 Se at 2.38 Å, where Mg had 1 S at 2.45 Å and 3 Se at 2.51 Å.", "These energies put the crystal 86 meV per atom above its competing phases of other formulas, so it is taken as level with them, which narrows the chemical potentials' range or fixes them.", "With the Fermi level at the valence-band top, the formation energy is 4.66 eV at a charge of −1. By these runs that charge is never stable, and in a larger cell the defect may not keep it.", "With the Fermi level less than 2.30 eV above the valence-band top its energy is below zero, so it would form until it had pushed the Fermi level back. No growth is in equilibrium with so unstable a crystal. Its own atoms' chemical potentials are on average 0.09 eV higher than those that are used, and one element's may be many times that, which would shift the formation energies, but not the levels.", "Only the nearest neighbours are listed, so longer bonds may be left out. HSE06 often makes so wide a gap too narrow, by a few tenths of an eV or, in the widest, by over 2 eV, so levels may lie further from one edge or both than is given, and one just inside the true gap may be missed. The edges' error also passes into the formation energies of charged states, and of those with a shallow or localised carrier."], "on_the_method": {"known_error": "Twenty donors' levels were 0.15 eV from measured ones on average, but the seven deeper than 0.1 eV were 0.4 off and the worst 1.4; formation energies were 0.5 eV off for Schottky and Frenkel pairs, nearly all in halides, and a like calculation of neutral oxygen vacancies was 0.8 eV off."}}, "run_times": {"this_property": ["Our DFT code, r²SCAN single point (4 atoms, 144 k-points): 6 s on 4 vCPUs (AMD EPYC).", "Our DFT code, HSE06 single point (4 atoms, 144 k-points): 11 s on 16 vCPUs (AMD EPYC).", "Our DFT code, r²SCAN single point with band energies (4 atoms, 243 k-points, bands at 4 k-points): 6 s on 4 vCPUs (AMD EPYC).", "Our DFT code, r²SCAN DFPT Γ-point phonons, permittivity and Born charges with their ground state (4 atoms, 196 k-points, further k-points of its own for the field's response): 20 s on 4 vCPUs (AMD EPYC).", "pydefect, finite-size charge corrections, 10 runs: 2 to 3 s each on 4 vCPUs (AMD EPYC), summing to 24 s.", "Its runs, timed or not, include those on the perfect crystal, and any on an element, but not those behind its hull of competing phases."]}}